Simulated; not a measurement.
{"fragment": "Ru(chd)(CO)3", "formula": "RuC9H8O3", "abbreviations": {"chd": "1,3-cyclohexadiene, C6H8"}, "face": "Ru(10-15)", "about": "Part of a network of reactions for the thermal atomic layer deposition of Ru on itself. The slab was cut from the crystal at rev-vdW-DF2's lattice (a = 2.711, c = 4.276 Å), and is 7.2 Å thick, with its lowest 50% of atoms held. It has narrow (0001) terraces, between steps of both close-packed sorts. In rev-vdW-DF2's tests of this slab with Cl, CO and an adatom, a finer k-mesh than the energies' moved an energy of adsorption by up to 0.01 eV (0.6%), a wider cell (where the site was the same) by 0.01 eV (0.6%), and more held layers by 0.13 eV (7.0%), where the percentages are of those energies' mean size.", "method": "Plane-wave PAW DFT. rev-vdW-DF2 made the structures and vibrations, from starts that learned potentials proposed, and r²SCAN+rVV10, optB88-vdW and RPBE are single points on those structures. optB88-vdW is close kin to rev-vdW-DF2, so their agreement shows little, and RPBE has no dispersion, so it binds large fragments too weakly. A star marks what is adsorbed. Each fragment is alone in its cell on a clean face, where a film that grows is crowded and rough. Energies are electronic, with no zero-point energy unless they say so. The slab is Ru100, with its lowest 50 atoms held, in a cell of 1.69 nm² by 25 Å, with a dipole correction. Its k-mesh is 2×2 shifted for structures and 2×2 shifted for energies, which are extrapolated from a Gaussian smearing of 0.2 eV. Each energy had a search for lower electronic states. rev-vdW-DF2's also tested for a magnet, and the other methods have spin only where it found one. Free molecules and solids were relaxed in rev-vdW-DF2 too, in cells and meshes of their own, and each method has one cutoff for them and the slab. Atoms count as bonded within 1.22 times the sum of their covalent radii plus 0.1 Å, and hollows of different stacking aren't told apart. Wavenumbers are with the slab held still, so by the reduced mass the stretch of a bond to one of its atoms is too low, by up to about half where that atom is much the lighter.", "search": "The learned potential PET-MAD relaxed 64 starts, which were made by bringing the free molecule down onto the face, and as that could put its centre on the slab, 48 more that were docked. It then tried 32 changes to the lowest. Another learned potential relaxed 96 more starts. DFT relaxed 5 of the proposed structures. Its state came from none of those searches' starts, but from a second search or a saddle's descent.", "known_errors": ["Against 9 binding energies of H, O and small molecules on Ru, Rh and Ir, derived from measurements, the mean absolute error was 0.33 eV (29% of the mean size) in rev-vdW-DF2, 0.49 (43%) in r²SCAN+rVV10, 0.33 (29%) in optB88-vdW and 0.29 (25%) in RPBE. In rev-vdW-DF2, all of them were too strong. RPBE's error is mostly that of NH₃ and two alkanes, which it binds too weakly or not at all. In rev-vdW-DF2, 7 differences between them of over 0.2 eV (0.61 on average) were 25% off, and 100% had the right sign. So rev-vdW-DF2 missed our pass mark (0.2 eV and 25%, with differences under 50% off and 85% right in sign). Trends between faces are barely tested. No measured case had a halogen, a precursor or a large ligand, or was on Mo or a compound.", "In all 26 whole reactions that were checked against tabulated enthalpies (of metal halides, carbonyls and RuO₄), all four methods put the way from the gaseous precursor to the film too far uphill, by a mean 1.6 to 1.9 eV a molecule (47% to 57% of the mean size). Their spread doesn't show this error, and how it's shared among the steps is unknown.", "A random 75 early fragments were searched again, about three times as hard and from another seed. In rev-vdW-DF2 that found a state over 0.1 eV lower (3% of a mean formation energy) in 6 of them, by at most 0.8 eV. The larger ones among them had had about 50 to 65 starts on PET-MAD, where later ones have 112."], "first_starts_that_became_something_else_on_PET-MAD": {"Ru(chd)(CO)2* + CO*": 8, "Ru(chd)(CO)* + 2 CO*": 3}, "adsorption_energy_eV": {"reaction": "Ru(chd)(CO)3(g) → Ru(chd)(CO)3*", "rev-vdW-DF2": -4.4, "r²SCAN+rVV10": -5.06, "optB88-vdW": -4.28, "RPBE": -1.91, "range": "3.15 eV, 81% of their mean size (0.78 eV without RPBE)", "signs": "agree"}, "formation_energy_eV": {"reaction": "Ru(solid) + 9 CH4(g) + 3 H2O(g) → Ru(chd)(CO)3* + 17 H2(g)", "rev-vdW-DF2": 7.62, "r²SCAN+rVV10": 8.53, "optB88-vdW": 7.41, "RPBE": 11.08, "range": "3.67 eV, 42% of their mean size (1.12 eV without RPBE)", "signs": "agree"}, "desorption": {"about": "Whole, by detailed balance with an ideal gas, assuming that every collision sticks with no barrier, on 15 sites a nm². It may react sooner. The adsorbate's atoms vibrate harmonically on a rigid slab, with imaginary modes and those under 50 cm⁻¹ raised to that, which understates the entropy of what is loosely bound.", "°C": [200, 300, 400], "rev-vdW-DF2_zero_point_change_on_adsorbing_eV": -0.1, "free_energy_of_adsorption_at_10_Pa_eV": {"rev-vdW-DF2": [-2.93, -2.61, -2.3], "r²SCAN+rVV10": [-3.59, -3.27, -2.96], "optB88-vdW": [-2.82, -2.5, -2.18], "RPBE": [-0.44, -0.12, 0.19]}, "log10_rate_constant_per_s": {"rev-vdW-DF2": [-27.5, -19.3, -13.6], "r²SCAN+rVV10": [-34.6, -25.1, -18.5], "optB88-vdW": [-26.3, -18.3, -12.7], "RPBE": [-1.0, 2.6, 5.0], "range": [33.6, 27.7, 23.5], "range_without_RPBE": [8.3, 6.8, 5.8]}}, "in_rev-vdW-DF2": {"bonded": "Ru to 3 Ru; C to 1 Ru (×2); C to 2 Ru (×2); O to 1 Ru (×2)", "bonds_to_the_slab_Å": {"Ru1–Ru(s)": [2.61, 2.73, 2.94], "C2–Ru(s)": [2.17], "C14–Ru(s)": [2.25, 2.38], "C16–Ru(s)": [2.02], "O17–Ru(s)": [2.12], "C20–Ru(s)": [2.0, 2.42], "O21–Ru(s)": [2.26]}, "own_bonds_Å": {"Ru1–C4": 2.23, "C2–C4": 1.46, "Ru1–C6": 2.25, "C4–C6": 1.42, "C6–C8": 1.52, "C8–C11": 1.53, "C2–C14": 1.45, "C11–C14": 1.53, "Ru1–C16": 2.0, "C16–O17": 1.23, "Ru1–C18": 1.89, "C18–O19": 1.16, "Ru1–C20": 2.08, "C20–O21": 1.22}, "bader_charge_e": -0.99, "bader_charges_e": {"Ru1": 0.57, "C2": -0.12, "C4": -0.1, "C6": -0.1, "C8": 0.05, "C11": 0.03, "C14": -0.22, "C16": 0.56, "O17": -1.13, "C18": 0.94, "O19": -1.11, "C20": 0.54, "O21": -1.1}, "work_function_eV": {"clean": 4.87, "with_it": 4.62}, "d_band_centre_of_the_bonded_atoms_when_clean_eV": -1.37, "largest_move_of_a_slab_atom_Å": 0.23, "wavenumbers_cm-1": "45 54 65 75 100 103 122 139 150 162 188 222 257 296 311 315 349 376 391 398 431 450 471 480 501 509 521 546 567 689 748 791 809 866 873 884 931 959 1004 1037 1092 1120 1156 1195 1255 1278 1307 1337 1362 1395 1406 1431 1458 1532 1978 2815 2846 2859 2895 2975 3018 3058 3075", "poses_and_their_eV_above_it_on_the_structures_mesh": [["Ru to 3 Ru; C to 1 Ru (×2); C to 2 Ru (×2); O to 1 Ru (×2)", 0.0], ["Ru to 3 Ru; C to 3 Ru (×2); O to 1 Ru (×2); C to 2 Ru; O to 2 Ru", 0.33], ["Ru to 3 Ru; C to 2 Ru; O to 2 Ru; C to 3 Ru (×2); O to 1 Ru (×2)", 0.37], ["Ru to 2 Ru; C to 3 Ru; O to 2 Ru; C to 1 Ru; O to 1 Ru (×2); C to 2 Ru", 0.92]], "structure_Å": "Ru1 0.00 0.00 1.74; C2 -0.93 -2.86 1.97; H3 -1.99 -3.10 1.83; C4 -0.62 -1.79 2.91; H5 -1.43 -1.41 3.53; C6 0.73 -1.50 3.25; H7 0.91 -0.98 4.20; C8 1.84 -2.44 2.79; H9 2.66 -2.43 3.53; H10 2.29 -2.12 1.83; C11 1.31 -3.86 2.61; H12 2.12 -4.50 2.20; H13 1.04 -4.31 3.59; C14 0.05 -3.91 1.74; H15 -0.42 -4.91 1.65; C16 1.80 0.41 0.98; O17 2.86 0.86 1.43; C18 0.29 1.28 3.09; O19 0.49 2.10 3.88; C20 -1.82 0.99 1.53; O21 -2.51 1.86 2.05; Ru(s) 1.02 -0.15 -0.79; Ru(s) -1.76 -0.04 -0.19; Ru(s) -0.25 -2.34 -0.03; Ru(s) 1.06 -4.73 -0.10; Ru(s) 4.27 1.63 0.04; Ru(s) -2.87 2.42 -0.11"}, "doubts": ["Some of these results are doubtful; see the notes after them."], "notes_on_the_results": {"doubts": ["In DFT 1 of its 5 starts didn't stay whole, and the lowest of those became Ru(chd)(CO)2* + CO*, so this minimum may be a high and short-lived one, whose energy is no guide to how strongly the face binds it."]}, "run_times": ["a search for a fragment's poses with the learned potential PET-MAD (121 atoms): 1,047 s on 16 vCPUs (AMD EPYC).", "relaxations with a learned potential, and not DFT (121 atoms): 55 s on one shared H100.", "rev-vdW-DF2 relaxation of a slab, 6 runs (100 to 121 atoms): 60 to 1,211 s each on 16 vCPUs (AMD EPYC).", "rev-vdW-DF2 single point on a slab, with a search for lower electronic states, 3 runs (100 to 121 atoms): 44 to 722 s each on 16 vCPUs (AMD EPYC).", "r²SCAN+rVV10 single point on a slab, with a search for lower electronic states, 2 runs (100 to 121 atoms): 226 to 333 s each on 16 vCPUs (AMD EPYC).", "optB88-vdW single point on a slab, with a search for lower electronic states, 2 runs (100 to 121 atoms): 54 to 77 s each on 16 vCPUs (AMD EPYC).", "RPBE single point on a slab, with a search for lower electronic states, 2 runs (100 to 121 atoms): 59 to 60 s each on 16 vCPUs (AMD EPYC, Intel Xeon).", "rev-vdW-DF2 force constants of an adsorbate by finite differences in the DFT code, 4 runs (121 atoms): 1,024 to 1,196 s each on 16 vCPUs (AMD EPYC)."]}